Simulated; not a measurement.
{"formula": "MnFeO(BO3)", "space_group": "Pnma", "property": "infrared spectrum", "method": {"name": "r²SCAN+U (U = 1.7 eV on Mn and 2.5 eV on Fe), from the harmonic vibrations at Γ and the Born charges, with those charges from Berry phases, and with the electronic permittivity in HSE06", "program": "dft", "known_error": "In our tests of r²SCAN on 200 measured infrared and Raman lines of 41 crystals, half of the frequencies were within 1.6% and nine in ten within 7%, soft ones worst, but no intensity was compared with a measurement; none of those tests was on a magnet."}, "notes": ["In our tests HSE06's electronic permittivity was 5% below the measured one in MnO, and 7 to 25% below PBEsol+U's in four oxides.", "By symmetry, the optical modes are 14Ag + 7B1g + 14B2g + 7B3g, seen in Raman spectra alone; 13B1u + 6B2u + 13B3u, seen in infrared spectra alone; and 7Au, seen in neither.", "Only a few kinds of bond are examined in naming a mode's motion, so it may also stretch others.", "The lines are at their harmonic, transverse frequencies. Stability away from Γ wasn't calculated. Intensities are areas, averaged over directions and for a mole of the formula as it's written. A relative one has the largest as 100, and is null where symmetry forbids the line. Brackets give the direction of the field that is absorbed. Only the main shares of the kinetic energy are given.", "The remaining notes are on the crystal's structure and ground state.", "In our tests on oxides, the gap in r²SCAN with a U missed measured ones by 0.5 eV on average, and was about as often too wide as too narrow.", "r²SCAN+U can choose the wrong magnetic order, or give one to a crystal that really has none."], "caution": "Some of these results are doubtful; see the notes after them.", "structure": {"cell": {"a": 9.55, "b": 3.158, "c": 9.454}, "sites": [["Mn", "4c", 0.0977, 0.25, 0.1823], ["Fe", "4c", 0.116, 0.25, 0.564], ["B", "4c", 0.1733, 0.25, 0.8678], ["O", "4c", 0.0047, 0.25, 0.3842], ["O", "4c", 0.0325, 0.25, 0.8729], ["O", "4c", 0.2432, 0.25, 0.7387], ["O", "4c", 0.2495, 0.25, 0.994]], "relaxed_in": "r²SCAN+U (U = 1.7 eV on Mn and 2.5 eV on Fe)", "starting_structure": "a calculated one from the Materials Project"}, "values": {"infrared_active_lines": 32, "strongest_line_cm-1": 1158, "its_intensity_km_per_mol": 1575, "total_intensity_km_per_mol": 6122, "highest_polar_longitudinal_frequency_cm-1": 1401, "lines": [{"frequency_cm-1": 84, "symmetry": "Au", "relative_intensity": null, "raman_active": false, "kinetic_energy": "Mn 62%, O 26%"}, {"frequency_cm-1": 87, "symmetry": "Au", "relative_intensity": null, "raman_active": false, "kinetic_energy": "Fe 63%, O 27%"}, {"frequency_cm-1": 101, "symmetry": "B1g", "relative_intensity": null, "raman_active": true, "kinetic_energy": "Mn 68%, O 22%"}, {"frequency_cm-1": 106, "symmetry": "B3g", "relative_intensity": null, "raman_active": true, "kinetic_energy": "Mn 67%, O 32%"}, {"frequency_cm-1": 111, "symmetry": "Ag", "relative_intensity": null, "raman_active": true, "kinetic_energy": "Mn 62%, O 22%"}, {"frequency_cm-1": 117, "symmetry": "B2u (∥ b)", "relative_intensity": 0, "raman_active": false, "kinetic_energy": "Mn 43%, Fe 33%, O 24%"}, {"frequency_cm-1": 120, "symmetry": "B3u (∥ a)", "relative_intensity": 0, "raman_active": false, "kinetic_energy": "Mn 66%, Fe 26%"}, {"frequency_cm-1": 125, "symmetry": "B1u (∥ c)", "relative_intensity": 0, "raman_active": false, "kinetic_energy": "Fe 47%, O 34%, Mn 18%"}, {"frequency_cm-1": 139, "symmetry": "Ag", "relative_intensity": null, "raman_active": true, "kinetic_energy": "Fe 68%, O 22%"}, {"frequency_cm-1": 144, "symmetry": "B2g", "relative_intensity": null, "raman_active": true, "kinetic_energy": "Mn 48%, Fe 35%, O 15%"}, {"frequency_cm-1": 145, "symmetry": "B3g", "relative_intensity": null, "raman_active": true, "kinetic_energy": "O 45%, Fe 36%"}, {"frequency_cm-1": 155, "symmetry": "B2u (∥ b)", "relative_intensity": 24, "raman_active": false, "kinetic_energy": "O 65%, Fe 25%", "motion": "stretches Fe–O"}, {"frequency_cm-1": 158, "symmetry": "B1g", "relative_intensity": null, "raman_active": true, "kinetic_energy": "Fe 77%"}, {"frequency_cm-1": 161, "symmetry": "Ag", "relative_intensity": null, "raman_active": true, "kinetic_energy": "Mn 71%, O 17%"}, {"frequency_cm-1": 169, "symmetry": "B3g", "relative_intensity": null, "raman_active": true, "kinetic_energy": "Fe 60%, O 29%", "motion": "stretches Fe–O"}, {"frequency_cm-1": 175, "symmetry": "B3u (∥ a)", "relative_intensity": 0, "raman_active": false, "kinetic_energy": "O 65%, Fe 22%"}, {"frequency_cm-1": 181, "symmetry": "B1u (∥ c)", "relative_intensity": 15, "raman_active": false, "kinetic_energy": "O 68%, Mn 17%", "motion": "shifts BO₃ groups"}, {"frequency_cm-1": 186, "symmetry": "B2g", "relative_intensity": null, "raman_active": true, "kinetic_energy": "Mn 81%"}, {"frequency_cm-1": 199, "symmetry": "Au", "relative_intensity": null, "raman_active": false, "kinetic_energy": "O 85%", "motion": "turns BO₃ groups"}, {"frequency_cm-1": 201, "symmetry": "B1g", "relative_intensity": null, "raman_active": true, "kinetic_energy": "O 87%", "motion": "turns BO₃ groups"}, {"frequency_cm-1": 212, "symmetry": "B3u (∥ a)", "relative_intensity": 0, "raman_active": false, "kinetic_energy": "O 40%, Fe 39%, Mn 21%"}, {"frequency_cm-1": 212, "symmetry": "B1u (∥ c)", "relative_intensity": 0, "raman_active": false, "kinetic_energy": "Mn 52%, Fe 39%"}, {"frequency_cm-1": 217, "symmetry": "Au", "relative_intensity": null, "raman_active": false, "kinetic_energy": "O 82%, B 17%", "motion": "shifts BO₃ groups"}, {"frequency_cm-1": 218, "symmetry": "B1g", "relative_intensity": null, "raman_active": true, "kinetic_energy": "O 87%", "motion": "shifts BO₃ groups"}, {"frequency_cm-1": 236, "symmetry": "Ag", "relative_intensity": null, "raman_active": true, "kinetic_energy": "O 65%, Mn 18%", "motion": "shifts BO₃ groups"}, {"frequency_cm-1": 237, "symmetry": "B2g", "relative_intensity": null, "raman_active": true, "kinetic_energy": "O 38%, Fe 35%, Mn 22%"}, {"frequency_cm-1": 241, "symmetry": "B1u (∥ c)", "relative_intensity": 0, "raman_active": false, "kinetic_energy": "Mn 67%, O 21%"}, {"frequency_cm-1": 251, "symmetry": "B2u (∥ b)", "relative_intensity": 2, "raman_active": false, "kinetic_energy": "O 99%", "motion": "turns BO₃ groups"}, {"frequency_cm-1": 254, "symmetry": "B3g", "relative_intensity": null, "raman_active": true, "kinetic_energy": "O 100%", "motion": "turns BO₃ groups"}, {"frequency_cm-1": 262, "symmetry": "B3u (∥ a)", "relative_intensity": 0, "raman_active": false, "kinetic_energy": "Mn 46%, Fe 40%"}, {"frequency_cm-1": 272, "symmetry": "B2g", "relative_intensity": null, "raman_active": true, "kinetic_energy": "Fe 60%, O 33%"}, {"frequency_cm-1": 273, "symmetry": "B1u (∥ c)", "relative_intensity": 0, "raman_active": false, "kinetic_energy": "O 70%, Fe 22%", "motion": "stretches Mn–O and Fe–O"}, {"frequency_cm-1": 280, "symmetry": "Ag", "relative_intensity": null, "raman_active": true, "kinetic_energy": "O 65%, Mn 17%, Fe 17%", "motion": "turns BO₃ groups"}, {"frequency_cm-1": 286, "symmetry": "B2g", "relative_intensity": null, "raman_active": true, "kinetic_energy": "O 47%, Mn 35%"}, {"frequency_cm-1": 298, "symmetry": "B3u (∥ a)", "relative_intensity": 32, "raman_active": false, "kinetic_energy": "O 64%, Mn 27%", "motion": "stretches Mn–O"}, {"frequency_cm-1": 313, "symmetry": "B2g", "relative_intensity": null, "raman_active": true, "kinetic_energy": "O 88%", "motion": "stretches Mn–O"}, {"frequency_cm-1": 332, "symmetry": "Ag", "relative_intensity": null, "raman_active": true, "kinetic_energy": "O 62%, Mn 22%", "motion": "shifts BO₃ groups"}, {"frequency_cm-1": 333, "symmetry": "Au", "relative_intensity": null, "raman_active": false, "kinetic_energy": "O 69%, Mn 25%", "motion": "stretches Mn–O"}, {"frequency_cm-1": 334, "symmetry": "B2u (∥ b)", "relative_intensity": 22, "raman_active": false, "kinetic_energy": "O 69%, Mn 24%", "motion": "stretches Mn–O"}, {"frequency_cm-1": 349, "symmetry": "B1u (∥ c)", "relative_intensity": 17, "raman_active": false, "kinetic_energy": "O 68%, Fe 17%", "motion": "shifts BO₃ groups"}, {"frequency_cm-1": 350, "symmetry": "B3u (∥ a)", "relative_intensity": 17, "raman_active": false, "kinetic_energy": "O 77%", "motion": "shifts BO₃ groups"}, {"frequency_cm-1": 351, "symmetry": "Ag", "relative_intensity": null, "raman_active": true, "kinetic_energy": "Fe 53%, O 44%", "motion": "stretches Fe–O"}, {"frequency_cm-1": 352, "symmetry": "B1g", "relative_intensity": null, "raman_active": true, "kinetic_energy": "O 71%, Mn 20%", "motion": "stretches Mn–O"}, {"frequency_cm-1": 355, "symmetry": "B3g", "relative_intensity": null, "raman_active": true, "kinetic_energy": "O 74%, Mn 20%", "motion": "turns BO₃ groups"}, {"frequency_cm-1": 369, "symmetry": "B2u (∥ b)", "relative_intensity": 25, "raman_active": false, "kinetic_energy": "O 86%", "motion": "stretches Fe–O"}, {"frequency_cm-1": 370, "symmetry": "Au", "relative_intensity": null, "raman_active": false, "kinetic_energy": "O 89%", "motion": "stretches Fe–O"}, {"frequency_cm-1": 399, "symmetry": "Ag", "relative_intensity": null, "raman_active": true, "kinetic_energy": "O 78%, Fe 21%", "motion": "stretches Fe–O"}, {"frequency_cm-1": 403, "symmetry": "B2g", "relative_intensity": null, "raman_active": true, "kinetic_energy": "O 81%", "motion": "stretches Fe–O"}, {"frequency_cm-1": 422, "symmetry": "B2g", "relative_intensity": null, "raman_active": true, "kinetic_energy": "O 63%, Fe 20%", "motion": "shifts BO₃ groups"}, {"frequency_cm-1": 428, "symmetry": "B1g", "relative_intensity": null, "raman_active": true, "kinetic_energy": "O 96%", "motion": "stretches Fe–O"}, {"frequency_cm-1": 429, "symmetry": "B3g", "relative_intensity": null, "raman_active": true, "kinetic_energy": "O 96%", "motion": "stretches Fe–O"}, {"frequency_cm-1": 471, "symmetry": "B1u (∥ c)", "relative_intensity": 16, "raman_active": false, "kinetic_energy": "O 86%", "motion": "stretches Fe–O and Mn–O"}, {"frequency_cm-1": 482, "symmetry": "B3u (∥ a)", "relative_intensity": 8, "raman_active": false, "kinetic_energy": "O 87%", "motion": "stretches Fe–O and Mn–O"}, {"frequency_cm-1": 488, "symmetry": "B3u (∥ a)", "relative_intensity": 4, "raman_active": false, "kinetic_energy": "O 82%", "motion": "stretches Fe–O"}, {"frequency_cm-1": 514, "symmetry": "B1u (∥ c)", "relative_intensity": 0, "raman_active": false, "kinetic_energy": "O 82%", "motion": "stretches Fe–O"}, {"frequency_cm-1": 549, "symmetry": "B2g", "relative_intensity": null, "raman_active": true, "kinetic_energy": "O 95%", "motion": "stretches Mn–O and Fe–O"}, {"frequency_cm-1": 555, "symmetry": "Ag", "relative_intensity": null, "raman_active": true, "kinetic_energy": "O 97%", "motion": "stretches Mn–O and Fe–O"}, {"frequency_cm-1": 599, "symmetry": "B3u (∥ a)", "relative_intensity": 0, "raman_active": false, "kinetic_energy": "O 88%", "motion": "bends BO₃ groups"}, {"frequency_cm-1": 601, "symmetry": "Ag", "relative_intensity": null, "raman_active": true, "kinetic_energy": "O 90%", "motion": "bends BO₃ groups"}, {"frequency_cm-1": 603, "symmetry": "B2g", "relative_intensity": null, "raman_active": true, "kinetic_energy": "O 89%", "motion": "bends BO₃ groups"}, {"frequency_cm-1": 603, "symmetry": "B1u (∥ c)", "relative_intensity": 0, "raman_active": false, "kinetic_energy": "O 89%", "motion": "bends BO₃ groups"}, {"frequency_cm-1": 619, "symmetry": "B2g", "relative_intensity": null, "raman_active": true, "kinetic_energy": "O 93%", "motion": "bends BO₃ groups"}, {"frequency_cm-1": 621, "symmetry": "B3u (∥ a)", "relative_intensity": 0, "raman_active": false, "kinetic_energy": "O 91%", "motion": "bends BO₃ groups"}, {"frequency_cm-1": 623, "symmetry": "Ag", "relative_intensity": null, "raman_active": true, "kinetic_energy": "O 89%", "motion": "bends BO₃ groups"}, {"frequency_cm-1": 623, "symmetry": "B1u (∥ c)", "relative_intensity": 0, "raman_active": false, "kinetic_energy": "O 89%", "motion": "bends BO₃ groups"}, {"frequency_cm-1": 707, "symmetry": "Au", "relative_intensity": null, "raman_active": false, "kinetic_energy": "B 78%, O 22%", "motion": "bends BO₃ groups"}, {"frequency_cm-1": 708, "symmetry": "B3g", "relative_intensity": null, "raman_active": true, "kinetic_energy": "B 77%, O 23%", "motion": "bends BO₃ groups"}, {"frequency_cm-1": 708, "symmetry": "B2u (∥ b)", "relative_intensity": 13, "raman_active": false, "kinetic_energy": "B 77%, O 23%", "motion": "bends BO₃ groups"}, {"frequency_cm-1": 708, "symmetry": "B1g", "relative_intensity": null, "raman_active": true, "kinetic_energy": "B 76%, O 24%", "motion": "bends BO₃ groups"}, {"frequency_cm-1": 933, "symmetry": "B3u (∥ a)", "relative_intensity": 2, "raman_active": false, "kinetic_energy": "O 96%", "motion": "stretches B–O symmetrically"}, {"frequency_cm-1": 936, "symmetry": "B2g", "relative_intensity": null, "raman_active": true, "kinetic_energy": "O 97%", "motion": "stretches B–O symmetrically"}, {"frequency_cm-1": 945, "symmetry": "B1u (∥ c)", "relative_intensity": 0, "raman_active": false, "kinetic_energy": "O 98%", "motion": "stretches B–O symmetrically"}, {"frequency_cm-1": 948, "symmetry": "Ag", "relative_intensity": null, "raman_active": true, "kinetic_energy": "O 98%", "motion": "stretches B–O symmetrically"}, {"frequency_cm-1": 1156, "symmetry": "Ag", "relative_intensity": null, "raman_active": true, "kinetic_energy": "B 77%, O 23%", "motion": "stretches B–O antisymmetrically"}, {"frequency_cm-1": 1158, "symmetry": "B1u (∥ c)", "relative_intensity": 100, "raman_active": false, "kinetic_energy": "B 77%, O 22%", "motion": "stretches B–O antisymmetrically"}, {"frequency_cm-1": 1237, "symmetry": "B3u (∥ a)", "relative_intensity": 0, "raman_active": false, "kinetic_energy": "B 72%, O 27%", "motion": "stretches B–O antisymmetrically"}, {"frequency_cm-1": 1248, "symmetry": "B2g", "relative_intensity": null, "raman_active": true, "kinetic_energy": "B 72%, O 28%", "motion": "stretches B–O antisymmetrically"}, {"frequency_cm-1": 1316, "symmetry": "B3u (∥ a)", "relative_intensity": 86, "raman_active": false, "kinetic_energy": "B 71%, O 28%", "motion": "stretches B–O antisymmetrically"}, {"frequency_cm-1": 1343, "symmetry": "Ag", "relative_intensity": null, "raman_active": true, "kinetic_energy": "B 73%, O 27%", "motion": "stretches B–O antisymmetrically"}, {"frequency_cm-1": 1361, "symmetry": "B1u (∥ c)", "relative_intensity": 0, "raman_active": false, "kinetic_energy": "B 70%, O 30%", "motion": "stretches B–O antisymmetrically"}, {"frequency_cm-1": 1366, "symmetry": "B2g", "relative_intensity": null, "raman_active": true, "kinetic_energy": "B 72%, O 28%", "motion": "stretches B–O antisymmetrically"}]}, "ground_state": {"method": "r²SCAN+U", "program": "dft", "energy_above_hull_meV_per_atom": 10, "magnetic_order": "ferrimagnetic"}, "notes_on_the_results": {"notes": ["The second strongest line, at 1316 cm⁻¹, is 86% as strong as the strongest, so a small error could make them change places.", "The Born charges, as means over directions and each element's atoms, are 2.49 for Mn, 3.46 for Fe, 2.23 for B and −2.04 for O. A line's dipole needn't follow from the mean Born charges, since their principal values run from 2.33 to 4.30 for Fe, from 0.51 to 3.62 for B and from −3.01 to −1.26 for O."]}, "run_times": {"this_property": ["r²SCAN+U finite-difference Γ-point phonons with their ground state (28 atoms, 144 k-points, spin-polarised): 9.2 min on 16 vCPUs (AMD EPYC).", "r²SCAN+U single point with Berry-phase polarisation, 29 runs (28 atoms, 192 k-points, spin-polarised): 15 s to 4.3 min each on 16 vCPUs, summing to 41 min.", "HSE06 single point (28 atoms, 32 k-points, spin-polarised): 2.5 min on 16 vCPUs (Intel Xeon).", "HSE06 DFPT permittivity and Born charges with their ground state (28 atoms, 32 k-points, further k-points of its own for the field's response, spin-polarised): 21 min on 32 vCPUs (Intel Xeon).", "Together these used 25 vCPU-hours."]}}